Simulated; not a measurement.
{"formula": "Li8TaNb7O24", "space_group": "R3", "property": "electronic permittivity and Born charges", "method": {"name": "HSE06 perturbation theory, with the ions held, on the structure from r²SCAN", "program": "dft", "known_error": "In our tests of HSE06 on 19 crystals without moments, the electronic permittivity was typically 2% from the measured one, and at worst 35% too low."}, "notes": ["Those differ slightly, which adds to the error of any difference between the runs, and can by itself fail a check.", "The indices and the reflectance, at normal incidence, hold well below the gap and above the vibrations, and the polarisability is by Clausius and Mossotti's relation. A single permittivity is a mean over directions, and the single index and the reflectance follow from the mean electronic permittivity. The principal indices are listed lowest first, and the birefringence is their spread.", "Tensors have x along a and y in the plane of a and b, and a Born tensor is that of the atom at its site's listed position, with a row for each direction of the field. An element's sites are numbered in the structure's order.", "The structure's stability wasn't tested in HSE06.", "The values leave out spin–orbit coupling.", "The remaining notes are on the crystal's structure and ground state.", "In a wide-gap oxide of Ti, V, Nb, Ta, Mo or W, the gap in r²SCAN is typically 0 to 15% below the measured edge of absorption, by our tests."], "caution": "Some of these results are doubtful; see the notes after them.", "values": {"electronic_permittivity": 4.56, "refractive_index": 2.13, "principal_refractive_indices": [2.1, 2.152, 2.152], "birefringence": 0.052, "reflectance_below_the_gap": 0.131, "electronic_polarisability_Å3_per_formula_unit": 54.7, "electronic_permittivity_tensor": [[4.63, 0, 0], [0, 4.63, 0], [0, 0, 4.41]], "born_charges_e": [{"site": "Li1", "mean": 1.15, "tensor": [[1.2, -0.24, 0], [0.24, 1.2, 0], [0, 0, 1.04]]}, {"site": "Li2", "mean": 1.15, "tensor": [[1.21, 0.25, 0], [-0.25, 1.21, 0], [0, 0, 1.03]]}, {"site": "Li3", "mean": 1.15, "tensor": [[1.2, 0.22, 0.02], [-0.24, 1.2, 0.01], [-0.01, -0.01, 1.05]]}, {"site": "Li4", "mean": 1.14, "tensor": [[1.19, -0.21, -0.02], [0.24, 1.22, -0.01], [-0.01, 0.01, 1.02]]}, {"site": "Ta", "mean": 7.09, "tensor": [[7.21, -1.46, 0], [1.46, 7.21, 0], [0, 0, 6.86]]}, {"site": "Nb1", "mean": 6.88, "tensor": [[7.11, 1.43, 0], [-1.43, 7.11, 0], [0, 0, 6.42]]}, {"site": "Nb2", "mean": 6.92, "tensor": [[7.09, 1.31, -0.03], [-1.47, 7.14, 0.02], [0.04, 0.02, 6.53]]}, {"site": "Nb3", "mean": 6.87, "tensor": [[7.12, -1.44, 0], [1.4, 7.09, -0.01], [-0.01, 0, 6.42]]}, {"site": "O1", "mean": -2.68, "tensor": [[-1.59, 0.28, -0.16], [0.35, -3.96, 1.74], [-0.16, 1.62, -2.49]]}, {"site": "O2", "mean": -2.68, "tensor": [[-3.11, 1.23, 1.43], [1.13, -2.45, -1.01], [1.33, -0.97, -2.48]]}, {"site": "O3", "mean": -2.68, "tensor": [[-1.6, 0.3, -0.16], [0.38, -3.92, 1.76], [-0.2, 1.64, -2.51]]}, {"site": "O4", "mean": -2.73, "tensor": [[-3.12, 1.12, 1.45], [1.04, -2.4, -0.97], [1.4, -0.97, -2.66]]}, {"site": "O5", "mean": -2.68, "tensor": [[-3.62, 0.85, 1.6], [0.94, -1.93, -0.75], [1.51, -0.69, -2.5]]}, {"site": "O6", "mean": -2.67, "tensor": [[-1.59, -0.27, 0.15], [-0.36, -3.94, 1.73], [0.15, 1.61, -2.47]]}, {"site": "O7", "mean": -2.72, "tensor": [[-3.15, -1.17, -1.44], [-1.15, -2.47, -1.01], [-1.35, -0.95, -2.55]]}, {"site": "O8", "mean": -2.68, "tensor": [[-3.64, -0.84, -1.58], [-0.9, -1.91, -0.73], [-1.48, -0.66, -2.48]]}]}, "structure": {"cell": {"a": 10.274, "c": 13.874}, "sites": [["Li", "3a", 0, 0, 0], ["Li", "3a", 0, 0, 0.4978], ["Li", "9b", 0.0001, 0.4999, 0.4984], ["Li", "9b", 0.1666, 0.8326, 0.3323], ["Ta", "3a", 0, 0, 0.7836], ["Nb", "3a", 0, 0, 0.2802], ["Nb", "9b", 0.0021, 0.5017, 0.281], ["Nb", "9b", 0.1666, 0.8334, 0.1135], ["O", "9b", 0.0222, 0.1717, 0.2171], ["O", "9b", 0.022, 0.3508, 0.7168], ["O", "9b", 0.0225, 0.6721, 0.2174], ["O", "9b", 0.0237, 0.8515, 0.7173], ["O", "9b", 0.1494, 0.4777, 0.217], ["O", "9b", 0.1497, 0.6719, 0.7173], ["O", "9b", 0.1616, 0.0185, 0.8834], ["O", "9b", 0.1615, 0.1445, 0.3839]], "relaxed_in": "r²SCAN", "starting_structure": "an ordered model of a disordered alloy, made by putting other elements into a structure from the Materials Project or the Crystallography Open Database and relaxing it with the learned potential PET-OMat"}, "ground_state": {"method": "r²SCAN", "program": "dft", "energy_above_hull_meV_per_atom": 0, "magnetic_order": "none"}, "notes_on_the_results": {"notes": ["The field's k-mesh was a little too coarse. So HSE06's response is corrected by two thirds of the change that r²SCAN shows from that mesh to a converged one, since HSE06's electronic permittivity changed by about that share in our tests. Uncorrected, the mean electronic permittivity is 4.49."]}, "run_times": {"this_property": ["HSE06 single point (40 atoms, 2×2×2 k-mesh): 26 s on 16 vCPUs (AMD EPYC).", "HSE06 DFPT permittivity and Born charges with their ground state (40 atoms, 2×2×2 k-mesh): 13 min on 16 vCPUs (AMD EPYC).", "r²SCAN DFPT permittivity and Born charges with their ground state (40 atoms, 2×2×2 k-mesh): 89 s on 16 vCPUs (AMD EPYC).", "r²SCAN DFPT permittivity and Born charges with their ground state (40 atoms, 3×3×3 k-mesh, 3×3×3 k-mesh for the density and further k-points of its own for the field's response): 30 s on 16 vCPUs (AMD EPYC).", "Together these used 4.1 vCPU-hours."]}}